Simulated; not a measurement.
{"formula": "AgTe2", "space_group": "Pnnm", "property": "band gap", "method": {"name": "HSE06, without phonons or spin–orbit coupling, but for the values that name the coupling", "program": "dft", "known_error": "In our tests HSE06 closed several narrow gaps, of up to 0.3 eV, and an optical one of 0.75 eV. A zero can also be false where the real crystal has a lower symmetry."}, "notes": ["The calculation keeps the crystal's symmetry, so it could miss a gap that needs orbitals or charges to order, or atoms to pair."], "structure": {"cell": {"a": 5.741, "b": 7.084, "c": 4.24}, "sites": [["Ag", "2a", 0, 0, 0], ["Te", "4g", 0.1857, 0.3819, 0]], "relaxed_in": "r²SCAN+rVV10", "starting_structure": "a calculated one from the Alexandria database"}, "values": {"band_gap_eV": 0.0, "band_gap_with_spin_orbit_eV": 0.0}, "ground_state": {"method": "r²SCAN+rVV10", "program": "dft", "energy_above_hull_meV_per_atom": 12, "band_gap_eV": 0.0, "band_gap_with_spin_orbit_eV": 0.0, "magnetic_order": "none"}, "notes_on_the_results": {"notes": ["When HSE06 is made self-consistent with spin–orbit coupling, there is still no gap."]}, "run_times": {"this_property": ["HSE06 single point with band energies (6 atoms, 108 k-points, bands at 12 k-points): 21 s on 16 vCPUs (AMD EPYC).", "HSE06 single point (6 atoms, 108 k-points): 16 s on 16 vCPUs (AMD EPYC).", "r²SCAN+SOC single point with band energies (6 atoms, 160 k-points, with a search for the band edges over many further k-points): 11 s on 16 vCPUs (AMD EPYC).", "HSE06+SOC single point with band energies (6 atoms, 108 k-points, bands at 2 k-points): 88 s on 32 vCPUs (AMD EPYC).", "r²SCAN single point, 2 runs (6 atoms): 5 s (48 k-points) and 16 s (480 k-points) on 4 vCPUs (AMD EPYC).", "r²SCAN single point with band energies (6 atoms, 240 k-points, bands at 246 k-points): 8 s on 16 vCPUs (AMD EPYC).", "Together these used 63 vCPU-minutes."]}}